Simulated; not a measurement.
{"formula": "Ag2ZnSiSe4", "space_group": "I-4", "property": "effective masses", "method": {"name": "r²SCAN without spin–orbit coupling or phonons, as the bare bands' conductivity masses, averaged over each edge's carriers at 300 K", "program": "The DFT code and BoltzTraP2 26.3.1", "known_error": "In our tests against HSE06 with spin–orbit coupling, r²SCAN's mean masses were 8% off for the electrons of 12 semiconductors and 13% off for the holes of nine, which were mostly too light."}, "notes": ["A carrier's mass is the harmonic mean over directions.", "The distance to the next band is the least at one k-point, among the states within 0.1 eV of the edge.", "The remaining notes are on the crystal's structure and ground state.", "r²SCAN puts Cu's and Ag's filled d levels too high, so such a compound's gap is typically 0.6 to 1.1 eV too narrow, and can close."], "values": {"electron_mass_mₑ": 0.15, "electron_masses_by_direction_mₑ": {"in the ab plane": 0.15, "along c": 0.15}, "electron_density_of_states_mass_mₑ": 0.14, "effective_density_of_conduction_states_at_300_K_per_cm3": 1.4e+18, "conduction_bottom_at": "Γ", "distance_to_the_next_conduction_band_eV": 1.31, "hole_mass_mₑ": 1.1, "hole_masses_by_direction_mₑ": {"in the ab plane": 1.0, "along c": 1.4}, "hole_density_of_states_mass_mₑ": 3.8, "effective_density_of_valence_states_at_300_K_per_cm3": 1.8e+20, "valence_top_at": "Γ", "distance_to_the_next_valence_band_eV": 0.12}, "structure": {"cell": {"a": 5.981, "c": 10.79}, "sites": [["Ag", "2a", 0, 0, 0], ["Ag", "2c", 0, 0.5, 0.25], ["Zn", "2b", 0, 0, 0.5], ["Si", "2d", 0, 0.5, 0.75], ["Se", "8g", 0.2096, 0.2645, 0.6295]], "relaxed_in": "r²SCAN", "starting_structure": "a calculated one, made by putting other elements into a structure from the Materials Project or the Crystallography Open Database and relaxing it with the learned potential PET-OMat"}, "ground_state": {"method": "r²SCAN", "program": "dft", "energy_above_hull_meV_per_atom": 6, "magnetic_order": "none"}, "run_times": {"this_property": ["r²SCAN single point with band energies, 2 runs (8 atoms, 4×4×4 k-mesh): 8 s (bands at 1 k-point) and 12 s (bands at 39 k-points) on 4 vCPUs (AMD EPYC).", "r²SCAN single point with band energies, 5 runs (8 atoms, 4×4×4 k-mesh): from 14 s (bands at 320 k-points) to 29 s (bands at 266 k-points) on 16 vCPUs, summing to 1.8 min.", "BoltzTraP2, band interpolation and Boltzmann transport (8 atoms, 4 bands, 806 irreducible k-points): 29 s on 4 vCPUs (AMD EPYC).", "Together these used 33 vCPU-minutes."]}}